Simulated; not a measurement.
{"formula": "CaPd4", "space_group": "I4/m", "property": "orbital make-up of the electronic states", "method": {"name": "r²SCAN, with Löwdin's projections of the states", "program": "our DFT code", "known_error": "In our tests on 61 crystals, our DFT code and VASP agreed within 0.05 eV on a centre and 1 point on a share nine times in ten, but another choice of orbitals often changes a share by 10 to 60% of itself, and typically moves a centre by 0.1 eV, or by 0.3 for an early metal's d and 0.7 for a metal's p."}, "notes": ["Our DFT code projects the states on free atoms' orbitals, made orthogonal by Löwdin's method, and our own script averages over energy, so counts and shares are approximate.", "A shell's centre is the mean energy of the middle 80% of its filled states, over all its element's atoms, and its marks are the means around their 10% and 90% points. Its count includes its share of the bonds, so a formally empty shell has one too.", "Energies are from the Fermi level, and states are counted down to −12 eV. A shell may have gaps between its marks, so its centre is a mean and needn't be a level. Weight in a distant band can pull a mark far out, and the centre too.", "Densities of states are of both spins, and are converged to about 5%, except beside narrow peaks and in dips. Those at the Fermi level are averaged over about 0.1 eV, so beside a steep edge they take in its tail.", "The rest of the states lies in shells that aren't named, such as most elements' outer s, or in no orbital, as between the atoms. Most metals' empty p shells aren't projected on, so their neighbours' counts and shares take in part of that weight.", "The empty d shell of Ca is projected on for the shares, and not for the counts.", "The d shell of Ca is wide enough to take in part of the neighbours' states, so its weight at the Fermi level can be too high."], "values": {"filled_shells": {"Pd 4d": {"electrons_per_atom": 9.5, "centre_eV": -2.21, "lower_mark_eV": -3.8, "upper_mark_eV": -0.6}}, "states_at_the_fermi_level_per_eV_per_atom": 0.37, "mean_states_per_eV_per_atom_in_ranges_from_the_fermi_level": {"−1.5 to 0 eV": 1.79, "−0.3 to 0 eV": 1.17, "0 to 0.3 eV": 0.27, "0 to 1.5 eV": 0.33}, "shares_at_the_fermi_level_percent": {"Pd 4d": 80, "Ca 3d": 3, "the rest": 18}, "states_at_the_fermi_level_per_eV_per_atom_of_its_element": {"Ca 3d": 0.047, "Pd 4d": 0.37}}, "structure": {"cell": {"a": 6.316, "c": 4.184}, "sites": [["Ca", "2a", 0, 0, 0], ["Pd", "8h", 0.1941, 0.4082, 0]], "relaxed_in": "r²SCAN", "starting_structure": "a calculated one from the Alexandria database"}, "ground_state": {"method": "r²SCAN", "program": "our DFT code", "energy_above_hull_meV_per_atom": 58, "magnetic_order": "none"}, "notes_on_the_results": {"notes": ["Within 1.5 eV of the Fermi level the density of states, per eV and atom and averaged over about 0.1 eV, is highest (2.42) at −1.20 eV. Within 1.5 eV of the Fermi level it is lowest (0.23) at +0.30 eV."]}, "run_times": {"this_property": ["Our DFT code, r²SCAN single point with density of states, 2 runs (5 atoms, 10×10×10 k-mesh, 19×19×19 k-mesh for the density of states): 14 to 19 s each on 16 vCPUs (AMD EPYC).", "Of these, the runs added for the analysis of the shells (methods run: r²SCAN) used 5.1 vCPU-minutes.", "Of these, the runs added for the analysis of the Fermi level (methods run: r²SCAN) used 3.7 vCPU-minutes.", "A calculation may also rest on runs that weren't added for it."]}}